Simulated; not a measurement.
{"material": "Si₀.₉₃₇₅Sn₀.₀₆₂₅/Si₀.₆₂₅Ge₀.₃₇₅ on Si(110)", "family": "junctions of silicon, germanium and tin", "design": {"substrate": "Si", "face": "110", "first": "Si0.9375Sn0.0625", "second": "Si0.625Ge0.375"}, "junction": "Si₀.₉₃₇₅Sn₀.₀₆₂₅/Si₀.₆₂₅Ge₀.₃₇₅ on Si(110)", "substrate": "Si", "face": "110", "method": "VASP. Each layer is strained to the substrate's lattice and relaxed in r²SCAN+rVV10. Its band edges are HSE06's, plus the shift that spin–orbit coupling gives the valence edge in r²SCAN. A superlattice of the two, relaxed in r²SCAN, lines them up. An alloy's conduction edge is the centre of its lowest unfolded valley. Its valence edge comes from the centre of its cell's three top levels, split again by the standard three-band formula, with its parents' calculated splitting under this strain and the cell's own strength of spin–orbit coupling.", "check_against_measurements": {"summary": "Against 19 measured junctions on (001), the barrier for holes missed by 0.10 eV on average, which passed narrowly. Most were measured by only one laboratory each, 17 have pure silicon as one side, and only three differ in tin, by up to 10%. The four barriers for electrons all join silicon to alloys with at most 35% germanium, so those in germanium-rich or tin alloys are unchecked, as are junctions of germanium with its tin alloys, the (110) face and the gaps.", "properties": {"barrier for holes": {"bar": "met", "least_change_taken_as_resolved": "0.2 eV"}, "barrier for electrons": {"bar": "missed, with only four measured junctions against the six needed, though those were 0.05 eV off on average", "least_change_taken_as_resolved": "0.2 eV"}}}, "limits": "The atoms are at rest and the interfaces abrupt. Each layer is taken as coherent and uniform, whether or not it could be grown so. This method's gaps are mostly too small, by up to about 0.3 eV in cubic III–V compounds, 0.5 in cubic II–VI ones and 0.9 in ZnO, so it can close a narrow gap that is really open. Against the centre of the top levels in cells of 256 atoms, in r²SCAN without spin–orbit coupling, an alloy's valence edge was mostly within 0.04 eV, but up to 0.12 too low in alloys of very unlike anions, whose highest, partly localised level lay up to 0.18 above it. The small cell also mixes the valleys, so the conduction edge can lie 0.3 eV above the cell's lowest level, and is then uncertain by about 0.1.", "definition": "A barrier is the step in energy that a carrier meets in passing from the first layer into the second, as the mean of the superlattice's two interfaces. For electrons it is the second layer's conduction edge less the first's, and for holes the first layer's valence edge less the second's.", "barriers_eV": {"HSE06": {"electrons": 0.151, "holes": -0.126}, "HSE06 with spin–orbit coupling": {"electrons": 0.151, "holes": -0.135}}, "alignment_as_calculated": "of type II, with electrons in the first layer and holes in the second, whose edges lie 0.64 eV apart, though its smaller barrier is near enough to zero for the method's error to change the type", "first_layer": {"material": "Si0.9375Sn0.0625", "cell": "one special quasirandom structure of 32 atoms", "unstrained_a_by_Vegards_law_A": 5.5, "mean_strain_in_plane_percent": -1.24, "strain_along_growth_axis_percent": 0.61, "mean_tensile_stress_in_plane_GPa": -2.6, "mean_bond_lengths_A": {"Si–Si": 2.348, "Si–Sn": 2.511}, "band_gap_eV": {"HSE06": 0.806, "HSE06 with spin–orbit coupling": 0.778}, "HSE06_valleys_above_conduction_edge_eV": {"Δ": [0.15, 0.16, 0.0], "X": [0.29, 0.25, 0.02], "L": [1.24, 1.25, 1.03, 1.02], "Γ": [2.06]}, "splitting_of_top_two_valence_bands_from_its_parents_under_this_strain_eV": 0.067, "small_cells_own_highest_level_above_the_valence_edge_eV": 0.018, "structure_before_relaxing": {"cell_A": [[7.682, 0.0, 0.0], [0.0, 10.864, 0.0], [0.0, 0.0, 7.836]], "symbols": ["Si", "Si", "Si", "Si", "Si", "Si", "Si", "Si", "Si", "Si", "Si", "Si", "Si", "Sn", "Si", "Si", "Si", "Si", "Si", "Si", "Si", "Si", "Si", "Si", "Si", "Si", "Si", "Si", "Si", "Si", "Si", "Sn"], "positions_A": [[0.0, 0.0, 0.98], [0.0, 1.358, 2.939], [1.92, 2.716, 2.939], [1.92, 4.074, 0.98], [0.0, 0.0, 4.898], [0.0, 1.358, 6.857], [1.92, 2.716, 6.857], [1.92, 4.074, 4.898], [0.0, 5.432, 0.98], [0.0, 6.79, 2.939], [1.92, 8.148, 2.939], [1.92, 9.506, 0.98], [0.0, 5.432, 4.898], [0.0, 6.79, 6.857], [1.92, 8.148, 6.857], [1.92, 9.506, 4.898], [3.841, 0.0, 0.98], [3.841, 1.358, 2.939], [5.762, 2.716, 2.939], [5.762, 4.074, 0.98], [3.841, 0.0, 4.898], [3.841, 1.358, 6.857], [5.762, 2.716, 6.857], [5.762, 4.074, 4.898], [3.841, 5.432, 0.98], [3.841, 6.79, 2.939], [5.762, 8.148, 2.939], [5.762, 9.506, 0.98], [3.841, 5.432, 4.898], [3.841, 6.79, 6.857], [5.762, 8.148, 6.857], [5.762, 9.506, 4.898]]}, "structure_after_relaxing": {"cell_A": [[7.682, 0.0, 0.0], [0.0, 10.864, 0.0], [0.0, 0.0, 7.826]], "symbols": ["Si", "Si", "Si", "Si", "Si", "Si", "Si", "Si", "Si", "Si", "Si", "Si", "Si", "Sn", "Si", "Si", "Si", "Si", "Si", "Si", "Si", "Si", "Si", "Si", "Si", "Si", "Si", "Si", "Si", "Si", "Si", "Sn"], "positions_A": [[0.004, 0.007, 0.979], [0.019, 1.378, 2.918], [1.941, 2.722, 2.917], [1.938, 4.035, 0.995], [0.114, 0.104, 4.892], [0.019, 1.379, 6.866], [1.92, 2.749, 6.864], [1.939, 4.044, 4.871], [0.016, 5.311, 1.092], [0.023, 6.752, 2.911], [1.927, 8.156, 2.93], [1.939, 9.529, 0.995], [-0.002, 5.343, 4.772], [0.021, 6.753, 6.862], [2.033, 8.261, 6.845], [1.943, 9.535, 4.87], [3.838, 0.034, 1.001], [3.825, 1.377, 2.92], [5.743, 2.696, 2.935], [5.739, 4.038, 0.996], [3.733, 0.133, 4.878], [3.824, 1.383, 6.868], [5.763, 2.723, 6.846], [5.741, 4.041, 4.871], [3.817, 5.412, 0.98], [3.822, 6.754, 2.915], [5.762, 8.05, 2.817], [5.742, 9.528, 1.006], [3.84, 5.441, 4.889], [3.812, 6.76, 6.868], [5.64, 8.155, 6.975], [5.748, 9.514, 4.872]]}}, "second_layer": {"material": "Si0.625Ge0.375", "cell": "one special quasirandom structure of 32 atoms", "unstrained_a_by_Vegards_law_A": 5.514, "mean_strain_in_plane_percent": -1.49, "strain_along_growth_axis_percent": 0.53, "mean_tensile_stress_in_plane_GPa": -2.9, "mean_bond_lengths_A": {"Ge–Ge": 2.418, "Si–Ge": 2.376, "Si–Si": 2.342}, "band_gap_eV": {"HSE06": 0.831, "HSE06 with spin–orbit coupling": 0.795}, "HSE06_valleys_above_conduction_edge_eV": {"Δ": [0.16, 0.16, 0.0], "X": [0.28, 0.26, 0.04], "L": [0.94, 0.97, 0.71, 0.69], "Γ": [1.99]}, "splitting_of_top_two_valence_bands_from_its_parents_under_this_strain_eV": 0.079, "small_cells_own_highest_level_above_the_valence_edge_eV": -0.006, "structure_before_relaxing": {"cell_A": [[7.682, 0.0, 0.0], [0.0, 10.864, 0.0], [0.0, 0.0, 7.868]], "symbols": ["Si", "Si", "Si", "Si", "Ge", "Si", "Si", "Si", "Si", "Si", "Si", "Ge", "Ge", "Si", "Ge", "Ge", "Si", "Si", "Si", "Si", "Ge", "Ge", "Ge", "Si", "Si", "Si", "Ge", "Ge", "Ge", "Ge", "Si", "Si"], "positions_A": [[0.0, 0.0, 0.984], [0.0, 1.358, 2.951], [1.92, 2.716, 2.951], [1.92, 4.074, 0.984], [0.0, 0.0, 4.918], [0.0, 1.358, 6.885], [1.92, 2.716, 6.885], [1.92, 4.074, 4.918], [0.0, 5.432, 0.984], [0.0, 6.79, 2.951], [1.92, 8.148, 2.951], [1.92, 9.506, 0.984], [0.0, 5.432, 4.918], [0.0, 6.79, 6.885], [1.92, 8.148, 6.885], [1.92, 9.506, 4.918], [3.841, 0.0, 0.984], [3.841, 1.358, 2.951], [5.762, 2.716, 2.951], [5.762, 4.074, 0.984], [3.841, 0.0, 4.918], [3.841, 1.358, 6.885], [5.762, 2.716, 6.885], [5.762, 4.074, 4.918], [3.841, 5.432, 0.984], [3.841, 6.79, 2.951], [5.762, 8.148, 2.951], [5.762, 9.506, 0.984], [3.841, 5.432, 4.918], [3.841, 6.79, 6.885], [5.762, 8.148, 6.885], [5.762, 9.506, 4.918]]}, "structure_after_relaxing": {"cell_A": [[7.682, 0.0, 0.0], [0.0, 10.864, 0.0], [0.0, 0.0, 7.839]], "symbols": ["Si", "Si", "Si", "Si", "Ge", "Si", "Si", "Si", "Si", "Si", "Si", "Ge", "Ge", "Si", "Ge", "Ge", "Si", "Si", "Si", "Si", "Ge", "Ge", "Ge", "Si", "Si", "Si", "Ge", "Ge", "Ge", "Ge", "Si", "Si"], "positions_A": [[0.004, 0.058, 0.988], [-0.007, 1.384, 2.916], [1.915, 2.722, 2.929], [1.911, 4.073, 0.984], [-0.021, 0.039, 4.894], [0.024, 1.366, 6.885], [1.896, 2.749, 6.869], [1.91, 4.021, 4.896], [-0.002, 5.436, 0.987], [0.022, 6.768, 2.915], [1.916, 8.109, 2.923], [1.914, 9.526, 1.018], [0.003, 5.431, 4.892], [-0.028, 6.763, 6.884], [1.896, 8.136, 6.875], [1.913, 9.469, 4.863], [3.839, 0.032, 1.008], [3.848, 1.386, 2.915], [5.767, 2.728, 2.925], [5.768, 4.093, 1.016], [3.865, 0.01, 4.87], [3.815, 1.364, 6.885], [5.787, 2.756, 6.873], [5.769, 4.042, 4.865], [3.84, 5.409, 1.008], [3.818, 6.768, 2.914], [5.765, 8.131, 2.951], [5.77, 9.531, 0.961], [3.835, 5.402, 4.868], [3.872, 6.76, 6.884], [5.787, 8.157, 6.849], [5.771, 9.478, 4.916]]}}, "superlattice_before_relaxing": {"cell_A": [[7.682, 0.0, 0.0], [0.0, 10.864, 0.0], [0.0, 0.0, 31.33]], "symbols": ["Si", "Si", "Si", "Si", "Si", "Si", "Si", "Si", "Si", "Si", "Si", "Si", "Si", "Sn", "Si", "Si", "Si", "Si", "Si", "Si", "Si", "Si", "Si", "Si", "Si", "Si", "Si", "Si", "Si", "Si", "Si", "Sn", "Si", "Si", "Si", "Si", "Si", "Si", "Si", "Si", "Si", "Si", "Si", "Si", "Si", "Sn", "Si", "Si", "Si", "Si", "Si", "Si", "Si", "Si", "Si", "Si", "Si", "Si", "Si", "Si", "Si", "Si", "Si", "Sn", "Si", "Si", "Si", "Si", "Ge", "Si", "Si", "Si", "Si", "Si", "Si", "Ge", "Ge", "Si", "Ge", "Ge", "Si", "Si", "Si", "Si", "Ge", "Ge", "Ge", "Si", "Si", "Si", "Ge", "Ge", "Ge", "Ge", "Si", "Si", "Si", "Si", "Si", "Si", "Ge", "Si", "Si", "Si", "Si", "Si", "Si", "Ge", "Ge", "Si", "Ge", "Ge", "Si", "Si", "Si", "Si", "Ge", "Ge", "Ge", "Si", "Si", "Si", "Ge", "Ge", "Ge", "Ge", "Si", "Si"], "positions_A": [[0.004, 0.007, 0.979], [0.019, 1.378, 2.918], [1.941, 2.722, 2.917], [1.938, 4.035, 0.995], [0.114, 0.104, 4.892], [0.019, 1.379, 6.866], [1.92, 2.749, 6.864], [1.939, 4.044, 4.871], [0.016, 5.311, 1.092], [0.023, 6.752, 2.911], [1.927, 8.156, 2.93], [1.939, 9.529, 0.995], [7.68, 5.343, 4.772], [0.021, 6.753, 6.862], [2.033, 8.261, 6.845], [1.943, 9.535, 4.87], [3.838, 0.034, 1.001], [3.825, 1.377, 2.92], [5.743, 2.696, 2.935], [5.739, 4.038, 0.996], [3.733, 0.133, 4.878], [3.824, 1.383, 6.868], [5.763, 2.723, 6.846], [5.741, 4.041, 4.871], [3.817, 5.412, 0.98], [3.822, 6.754, 2.915], [5.762, 8.05, 2.817], [5.742, 9.528, 1.006], [3.84, 5.441, 4.889], [3.812, 6.76, 6.868], [5.64, 8.155, 6.975], [5.748, 9.514, 4.872], [0.004, 0.007, 8.805], [0.019, 1.378, 10.744], [1.941, 2.722, 10.743], [1.938, 4.035, 8.821], [0.114, 0.104, 12.718], [0.019, 1.379, 14.691], [1.92, 2.749, 14.69], [1.939, 4.044, 12.697], [0.016, 5.311, 8.918], [0.023, 6.752, 10.737], [1.927, 8.156, 10.755], [1.939, 9.529, 8.82], [7.68, 5.343, 12.598], [0.021, 6.753, 14.688], [2.033, 8.261, 14.671], [1.943, 9.535, 12.696], [3.838, 0.034, 8.827], [3.825, 1.377, 10.746], [5.743, 2.696, 10.761], [5.739, 4.038, 8.822], [3.733, 0.133, 12.704], [3.824, 1.383, 14.694], [5.763, 2.723, 14.672], [5.741, 4.041, 12.697], [3.817, 5.412, 8.806], [3.822, 6.754, 10.741], [5.762, 8.05, 10.643], [5.742, 9.528, 8.832], [3.84, 5.441, 12.715], [3.812, 6.76, 14.694], [5.64, 8.155, 14.801], [5.748, 9.514, 12.698], [0.004, 0.058, 16.64], [7.675, 1.384, 18.567], [1.915, 2.722, 18.581], [1.911, 4.073, 16.636], [7.661, 0.039, 20.546], [0.024, 1.366, 22.537], [1.896, 2.749, 22.521], [1.91, 4.021, 20.547], [7.68, 5.436, 16.639], [0.022, 6.768, 18.566], [1.916, 8.109, 18.575], [1.914, 9.526, 16.67], [0.003, 5.431, 20.544], [7.654, 6.763, 22.535], [1.896, 8.136, 22.527], [1.913, 9.469, 20.515], [3.839, 0.032, 16.66], [3.848, 1.386, 18.567], [5.767, 2.728, 18.577], [5.768, 4.093, 16.668], [3.865, 0.01, 20.521], [3.815, 1.364, 22.537], [5.787, 2.756, 22.525], [5.769, 4.042, 20.516], [3.84, 5.409, 16.659], [3.818, 6.768, 18.566], [5.765, 8.131, 18.602], [5.77, 9.531, 16.613], [3.835, 5.402, 20.52], [3.872, 6.76, 22.536], [5.787, 8.157, 22.501], [5.771, 9.478, 20.568], [0.004, 0.058, 24.479], [7.675, 1.384, 26.407], [1.915, 2.722, 26.42], [1.911, 4.073, 24.475], [7.661, 0.039, 28.385], [0.024, 1.366, 30.376], [1.896, 2.749, 30.36], [1.91, 4.021, 28.387], [7.68, 5.436, 24.478], [0.022, 6.768, 26.405], [1.916, 8.109, 26.414], [1.914, 9.526, 24.509], [0.003, 5.431, 28.383], [7.654, 6.763, 30.374], [1.896, 8.136, 30.366], [1.913, 9.469, 28.354], [3.839, 0.032, 24.499], [3.848, 1.386, 26.406], [5.767, 2.728, 26.416], [5.768, 4.093, 24.507], [3.865, 0.01, 28.361], [3.815, 1.364, 30.376], [5.787, 2.756, 30.364], [5.769, 4.042, 28.356], [3.84, 5.409, 24.499], [3.818, 6.768, 26.405], [5.765, 8.131, 26.442], [5.77, 9.531, 24.452], [3.835, 5.402, 28.359], [3.872, 6.76, 30.375], [5.787, 8.157, 30.34], [5.771, 9.478, 28.407]]}, "superlattice_after_relaxing": {"cell_A": [[7.682, 0.0, 0.0], [0.0, 10.864, 0.0], [0.0, 0.0, 31.33]], "symbols": ["Si", "Si", "Si", "Si", "Si", "Si", "Si", "Si", "Si", "Si", "Si", "Si", "Si", "Sn", "Si", "Si", "Si", "Si", "Si", "Si", "Si", "Si", "Si", "Si", "Si", "Si", "Si", "Si", "Si", "Si", "Si", "Sn", "Si", "Si", "Si", "Si", "Si", "Si", "Si", "Si", "Si", "Si", "Si", "Si", "Si", "Sn", "Si", "Si", "Si", "Si", "Si", "Si", "Si", "Si", "Si", "Si", "Si", "Si", "Si", "Si", "Si", "Si", "Si", "Sn", "Si", "Si", "Si", "Si", "Ge", "Si", "Si", "Si", "Si", "Si", "Si", "Ge", "Ge", "Si", "Ge", "Ge", "Si", "Si", "Si", "Si", "Ge", "Ge", "Ge", "Si", "Si", "Si", "Ge", "Ge", "Ge", "Ge", "Si", "Si", "Si", "Si", "Si", "Si", "Ge", "Si", "Si", "Si", "Si", "Si", "Si", "Ge", "Ge", "Si", "Ge", "Ge", "Si", "Si", "Si", "Si", "Ge", "Ge", "Ge", "Si", "Si", "Si", "Ge", "Ge", "Ge", "Ge", "Si", "Si"], "positions_A": [[0.003, 0.005, 1.025], [0.025, 1.393, 2.937], [1.93, 2.754, 2.875], [1.909, 4.075, 0.937], [0.119, 0.112, 4.9], [0.019, 1.389, 6.867], [1.92, 2.758, 6.855], [1.945, 4.045, 4.854], [0.008, 5.435, 0.949], [0.03, 6.755, 2.875], [1.923, 8.155, 2.971], [1.911, 9.507, 1.049], [7.682, 5.333, 4.732], [0.021, 6.763, 6.822], [2.037, 8.27, 6.845], [1.952, 9.552, 4.884], [3.844, -0.044, 1.027], [3.823, 1.393, 2.886], [5.757, 2.708, 2.941], [5.775, 4.088, 1.036], [3.73, 0.167, 4.863], [3.826, 1.397, 6.863], [5.766, 2.733, 6.85], [5.739, 4.043, 4.877], [3.834, 5.395, 1.017], [3.818, 6.755, 2.93], [5.765, 8.038, 2.788], [5.777, 9.489, 0.954], [3.843, 5.446, 4.897], [3.815, 6.77, 6.867], [5.639, 8.172, 6.945], [5.741, 9.534, 4.831], [0.004, 0.016, 8.799], [0.018, 1.384, 10.735], [1.939, 2.73, 10.735], [1.937, 4.049, 8.812], [0.115, 0.114, 12.708], [0.024, 1.414, 14.663], [1.916, 2.792, 14.69], [1.936, 4.064, 12.683], [0.016, 5.332, 8.897], [0.021, 6.771, 10.724], [1.926, 8.169, 10.738], [1.939, 9.539, 8.812], [7.678, 5.359, 12.588], [0.027, 6.74, 14.707], [2.034, 8.251, 14.621], [1.944, 9.545, 12.67], [3.838, 0.042, 8.815], [3.826, 1.385, 10.734], [5.745, 2.705, 10.748], [5.742, 4.052, 8.817], [3.733, 0.145, 12.696], [3.815, 1.424, 14.669], [5.763, 2.746, 14.647], [5.742, 4.056, 12.675], [3.819, 5.423, 8.802], [3.824, 6.772, 10.728], [5.761, 8.071, 10.635], [5.744, 9.537, 8.813], [3.841, 5.45, 12.69], [3.805, 6.75, 14.673], [5.638, 8.132, 14.805], [5.748, 9.519, 12.711], [0.004, 0.06, 16.594], [7.67, 1.37, 18.548], [1.924, 2.688, 18.623], [1.94, 4.029, 16.694], [7.657, 0.031, 20.539], [0.025, 1.359, 22.536], [1.896, 2.742, 22.531], [1.904, 4.018, 20.563], [7.688, 5.309, 16.786], [0.016, 6.762, 18.601], [1.917, 8.108, 18.534], [1.941, 9.546, 16.615], [0.003, 5.438, 20.58], [7.653, 6.752, 22.57], [1.893, 8.126, 22.529], [1.905, 9.45, 20.499], [3.829, 0.112, 16.633], [3.848, 1.371, 18.599], [5.752, 2.715, 18.571], [5.734, 4.044, 16.629], [3.866, -0.023, 20.535], [3.812, 1.352, 22.54], [5.785, 2.748, 22.52], [5.773, 4.04, 20.509], [3.821, 5.42, 16.623], [3.821, 6.764, 18.548], [5.761, 8.138, 18.63], [5.732, 9.574, 16.668], [3.833, 5.395, 20.509], [3.87, 6.748, 22.536], [5.787, 8.142, 22.529], [5.777, 9.46, 20.602], [0.003, 0.052, 24.485], [7.677, 1.38, 26.416], [1.917, 2.716, 26.428], [1.913, 4.06, 24.484], [7.66, 0.03, 28.393], [0.019, 1.332, 30.405], [1.898, 2.706, 30.361], [1.913, 4.0, 28.4], [7.682, 5.418, 24.497], [0.024, 6.749, 26.417], [1.916, 8.096, 26.433], [1.915, 9.518, 24.52], [0.007, 5.416, 28.392], [7.651, 6.771, 30.361], [1.896, 8.144, 30.418], [1.915, 9.459, 28.38], [3.839, 0.027, 24.51], [3.847, 1.381, 26.416], [5.766, 2.722, 26.429], [5.766, 4.079, 24.511], [3.866, 0.002, 28.367], [3.823, 1.326, 30.402], [5.788, 2.736, 30.391], [5.769, 4.028, 28.378], [3.839, 5.397, 24.504], [3.817, 6.749, 26.417], [5.766, 8.113, 26.451], [5.768, 9.523, 24.47], [3.835, 5.392, 28.384], [3.879, 6.767, 30.398], [5.79, 8.176, 30.342], [5.771, 9.473, 28.401]]}, "run_times": ["r²SCAN+rVV10 relaxation of a strained layer in VASP, 2 runs (32 atoms): 843 to 958 s each on 16 vCPUs (AMD EPYC, Intel Xeon).", "r²SCAN and HSE06 levels of a strained layer in VASP, 2 runs (32 atoms): 399 to 990 s each on 16 vCPUs (AMD EPYC).", "r²SCAN levels of a strained layer, without and with spin–orbit coupling, in VASP, 2 runs (32 atoms): 296 to 470 s each on 16 vCPUs (Intel Xeon).", "r²SCAN relaxation of the superlattice in VASP (128 atoms): 1,243 s on 60 vCPUs (Intel Xeon)."]}